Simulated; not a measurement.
{"formula": "FeAl3Si2", "space_group": "Pbcn", "property": "band gap", "method": {"name": "HSE06, without phonons or spin–orbit coupling", "program": "dft", "known_error": "In our tests HSE06 closed several narrow gaps, of up to 0.3 eV, and an optical one of 0.75 eV. A zero can also be false where the real crystal has a lower symmetry."}, "notes": ["The remaining notes are on the crystal's structure and ground state.", "r²SCAN puts the magnetic metals Cr, Fe and Co too low in energy beside many of their compounds, so one that has been made can seem unstable, most of all where that element is among its competing phases."], "structure": {"cell": {"a": 6.021, "b": 6.025, "c": 9.408}, "sites": [["Fe", "4c", 0, 0.0118, 0.25], ["Al", "4a", 0, 0, 0], ["Al", "8d", 0.1397, 0.3675, 0.1366], ["Si", "8d", 0.1637, 0.3274, 0.8451]], "relaxed_in": "r²SCAN", "starting_structure": "a calculated one from the Materials Project"}, "values": {"band_gap_eV": 0.0}, "ground_state": {"method": "r²SCAN", "program": "dft", "energy_above_hull_meV_per_atom": 16, "band_gap_eV": 0.0, "magnetic_order": "none"}, "run_times": {"this_property": ["HSE06 single point with band energies (24 atoms, 75 k-points, bands at 9 k-points): 7.3 min on 16 vCPUs (AMD EPYC)."]}}